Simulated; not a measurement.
{"material": "amorphous SiO₂/largely crystalline HfO₂ with an oxide layer of 50% La and 50% Lu, at 10.9×10¹⁴ cations/cm²", "family": "thinner and thicker dipole layers between amorphous silica and largely crystalline hafnia", "design": {"dopant": "La", "codopant": "Lu", "share": 50, "cations": 12}, "added_cations_1e14_per_cm2": {"La": 5.44, "Lu": 5.44}, "method": "Learned potentials made this structure. NEP89 quenched the two films, and PET-MAD relaxed them, and then, with every mass set to 25 u, melted the middle of the stack at 5000 K, held it at 3200 K for 4.5 ps, cooled it to 1400 K in 9 ps and then to 100 K, and relaxed it. r²SCAN at 500 eV (PAW, Γ point, dipole correction) then relaxed it for up to 12 steps, towards 0.12 eV/Å. Atoms tagged 0 stayed where the potentials put them, and those tagged 2 moved as one body. The undoped stacks' and crystalline oxides' values were calculated beforehand in the DFT code, with the same PAW files. A threshold shift is the vacuum step of a blank, which is the same stack with a layer of HfO₂, less this stack's. The blank's layer has as many cations as this one. What HSE06 adds to the blank is taken from a blank with eight. No cell was tested for whether bonds still join the silica to the hafnia.", "check_against_measurements": "At this dose the method failed its check. With La, Al and Y, mean shifts from the blank were 0.37 V off, where predicting no shift gives 0.29, though the three came out in the measured order. From the stack with no layer, which wasn't the check's zero, they were 0.20 V off. The measured values were interpolated or scaled from other doses, and the other elements and quantities are unchecked at this one. Measured with La alone, in other stacks: −55 mV for each 10¹⁴/cm² (Suarez-Segovia et al., IEEE Electron Device Letters), and −0.35 V from a cap of unknown dose (Sato et al., VLSI Symposium 2008). No measured shift was compared for Lu.", "limits": "There is no silicon channel, gate metal or fixed charge, and the layer was put at the interface by hand. The potentials have no explicit long-range electrostatics. PET-MAD's energies favour large dipoles more than r²SCAN's do, so it probably exaggerates differences between layers. The slab's free faces can set its gap. The melt's height is fixed by an assumed volume for each oxide, which the added thickness mostly repeats.", "note": "This is one small glass. Its step scatters from glass to glass by 0.6 to 1.2 V, depending on the layer, so only the mean of many is a prediction. A state's shares are as the DFT code divides it among the atoms, and another division would give other shares.", "zero_of_the_shifts": "The blank only adds HfO₂ to HfO₂, which should shift nothing, yet its vacuum step lies 0.41 ± 0.05 V from that of the stack with no layer, for an unknown cause. So the zero of these shifts is unsure by about that much, and those from the blank were mostly more negative than the measured ones.", "threshold_shift_of_all_cells_V": {"mean": -0.626, "standard_error": 0.07, "cells": 127, "mean_from_the_stack_with_no_layer": -0.213}, "r2SCAN": {"vacuum_step_hafnia_less_silica_eV": -0.478, "slab_gap_eV": 4.005, "highest_filled_state_shares": {"O": 0.95, "Si": 0.0, "Hf": 0.05, "Lu": 0.0, "La": 0.0}, "lowest_empty_state_shares": {"O": 0.37, "Si": 0.02, "Hf": 0.18, "Lu": 0.02, "La": 0.41}, "threshold_shift_V": -0.222, "largest_force_left_eV_per_angstrom": 0.086, "dopants": {"La": {"effective_coordination_number": 5.62, "oxygen_bond_angstrom": 2.451, "share_of_its_oxygens_on_Si": 0.37, "share_of_its_oxygens_on_Hf": 0.63}, "Lu": {"effective_coordination_number": 5.23, "oxygen_bond_angstrom": 2.219, "share_of_its_oxygens_on_Si": 0.3, "share_of_its_oxygens_on_Hf": 0.7}}, "Si_O_Si_bridges": 41, "oxygens_on_one_Si": 14, "O_O_bonds": 0}, "structure_from_the_learned_potentials": {"cell_angstrom": [10.5, 10.5, 31.0], "elements": "O O O O O O Si Si O Si Si O Si Si O O O Si O O O O O Si O Si O O O O O O Si O O Si Si Si O Si O O O O Si O O O Si O O Si Si Si O Si O O O Si O Si O O O Si O O O Si O O O Hf O Hf O O Hf O O O O O Hf Hf O O O O O O Hf O Hf O O O O Hf O O O O O O Hf Hf Hf Hf O O Hf O O O Hf Hf O O O Hf O O O Hf Hf Hf O Hf O O O Hf Hf O O Hf O O O O O Hf O Lu O O O O O O La Lu La O La O Lu La Lu O O Lu O O La O La O Lu O O O", "tags": "010010110101110000001111100001100101110110010101000011100010001111111111211221122212122212112112111122211112121122222122212122222121121112112111111111111111111111111111111111", "positions_angstrom": [[6.141, 8.973, 7.571], [7.98, 7.63, 14.352], [9.391, 1.949, 9.33], [10.166, 5.298, 6.524], [0.759, 7.912, 10.269], [6.963, 2.756, 8.683], [8.36, 3.214, 9.483], [1.286, 8.28, 11.778], [1.742, 6.793, 5.752], [4.21, 8.663, 10.778], [8.683, 5.002, 7.131], [9.012, 0.408, 11.427], [8.94, 3.508, 12.623], [1.429, 10.238, 13.977], [5.403, 3.307, 6.725], [3.148, 7.397, 7.929], [1.824, 9.548, 8.254], [3.17, 6.574, 6.525], [3.683, 3.306, 8.703], [4.172, 9.455, 9.32], [4.766, 1.868, 13.106], [7.556, 10.145, 13.61], [7.465, 8.134, 11.894], [3.63, 3.345, 10.323], [7.077, 5.68, 10.652], [0.199, 6.823, 6.275], [8.494, 9.266, 6.847], [4.538, 7.1, 5.796], [6.724, 8.22, 5.275], [4.195, 1.864, 10.657], [6.214, 4.578, 14.984], [7.877, 6.436, 6.909], [0.592, 8.653, 8.841], [0.062, 3.25, 12.777], [10.077, 9.801, 9.324], [9.047, 0.418, 9.791], [7.037, 8.535, 13.354], [7.87, 0.812, 12.489], [7.638, 0.006, 9.085], [4.802, 7.903, 15.395], [6.606, 1.134, 11.547], [3.407, 5.007, 6.776], [8.854, 4.558, 8.704], [4.048, 8.999, 16.328], [5.357, 8.448, 6.214], [6.125, 7.388, 16.233], [4.016, 9.436, 6.556], [1.967, 5.038, 13.181], [8.147, 7.855, 6.065], [7.968, 3.675, 6.445], [6.979, 1.038, 6.738], [7.304, 10.127, 7.558], [5.016, 1.008, 11.732], [5.584, 5.78, 10.168], [5.505, 8.4, 13.958], [4.506, 4.257, 7.692], [0.11, 7.644, 7.677], [5.345, 5.358, 8.605], [0.362, 7.414, 12.777], [3.329, 9.028, 8.004], [9.567, 7.525, 5.297], [6.842, 2.643, 7.073], [8.339, 3.405, 11.102], [2.897, 8.073, 11.559], [5.015, 7.27, 10.541], [3.976, 1.614, 14.528], [2.198, 3.553, 11.043], [10.202, 3.105, 18.427], [4.593, 4.591, 10.95], [1.076, 4.347, 11.978], [1.23, 9.794, 12.421], [0.05, 5.238, 11.165], [10.415, 3.525, 25.723], [8.761, 10.074, 21.262], [9.484, 2.191, 21.226], [10.413, 10.216, 24.197], [5.164, 9.097, 23.91], [3.412, 4.882, 22.069], [5.083, 10.209, 20.977], [5.163, 6.375, 23.711], [5.164, 3.846, 23.901], [6.912, 3.526, 25.72], [2.586, 10.137, 19.069], [8.663, 9.101, 23.905], [3.406, 3.342, 20.501], [6.913, 4.964, 24.191], [10.416, 6.332, 25.663], [10.411, 1.082, 25.674], [4.718, 1.576, 20.437], [1.662, 9.096, 23.906], [10.401, 5.201, 21.839], [10.18, 10.295, 19.742], [1.663, 7.623, 25.294], [1.7, 2.221, 20.637], [5.21, 5.967, 21.567], [8.664, 3.851, 23.908], [8.763, 4.044, 16.0], [8.524, 4.949, 13.271], [7.06, 5.196, 22.176], [6.396, 7.722, 18.334], [5.171, 1.125, 23.713], [8.663, 6.378, 23.708], [3.41, 8.772, 25.725], [6.796, 10.184, 22.051], [0.162, 9.831, 17.334], [6.64, 6.649, 20.13], [7.682, 5.881, 15.479], [1.663, 2.377, 25.299], [8.587, 6.095, 21.069], [5.163, 7.625, 25.297], [1.214, 8.184, 20.71], [5.343, 4.163, 20.615], [10.416, 4.962, 24.191], [3.414, 6.329, 25.666], [1.668, 6.373, 23.708], [10.412, 8.773, 25.722], [3.413, 10.21, 24.196], [9.714, 5.038, 17.534], [6.913, 6.332, 25.666], [6.914, 8.774, 25.723], [8.664, 1.13, 23.714], [0.041, 3.548, 20.435], [1.665, 3.844, 23.904], [8.449, 1.018, 16.462], [3.415, 3.523, 25.722], [3.414, 4.962, 24.192], [8.663, 7.628, 25.293], [5.165, 2.378, 25.296], [3.416, 1.081, 25.666], [2.16, 9.484, 17.162], [1.66, 1.124, 23.716], [8.171, 8.596, 17.948], [3.318, 10.108, 21.917], [6.914, 10.216, 24.198], [1.942, 6.518, 21.51], [0.018, 10.232, 22.163], [7.598, 5.773, 17.552], [8.664, 2.378, 25.3], [3.763, 7.289, 21.215], [3.683, 3.522, 18.561], [6.918, 1.083, 25.674], [1.703, 7.544, 17.696], [9.87, 6.094, 19.277], [1.586, 10.307, 20.835], [1.468, 8.975, 15.034], [6.183, 4.575, 18.666], [8.278, 4.266, 20.08], [8.823, 8.13, 20.817], [2.451, 1.05, 16.756], [7.676, 0.818, 19.952], [9.657, 6.578, 16.119], [0.221, 0.655, 14.526], [1.041, 2.496, 15.802], [8.804, 6.414, 11.665], [9.127, 9.468, 15.72], [2.853, 0.525, 14.1], [7.263, 2.644, 21.517], [5.466, 9.319, 19.239], [10.201, 8.232, 18.905], [4.54, 1.264, 17.896], [7.14, 2.557, 15.729], [8.21, 2.186, 13.377], [3.237, 3.044, 14.832], [2.767, 5.661, 18.091], [1.961, 5.032, 20.014], [1.166, 4.818, 16.752], [1.19, 6.608, 14.887], [3.778, 6.664, 15.0], [4.315, 4.782, 13.624], [5.172, 1.359, 15.577], [9.113, 1.153, 18.462], [4.708, 9.915, 11.721], [4.807, 6.21, 18.275], [6.414, 2.718, 17.7]]}, "structure_after_r2SCAN": {"cell_angstrom": [10.5, 10.5, 31.0], "elements": "O O O O O O Si Si O Si Si O Si Si O O O Si O O O O O Si O Si O O O O O O Si O O Si Si Si O Si O O O O Si O O O Si O O Si Si Si O Si O O O Si O Si O O O Si O O O Si O O O Hf O Hf O O Hf O O O O O Hf Hf O O O O O O Hf O Hf O O O O Hf O O O O O O Hf Hf Hf Hf O O Hf O O O Hf Hf O O O Hf O O O Hf Hf Hf O Hf O O O Hf Hf O O Hf O O O O O Hf O Lu O O O O O O La Lu La O La O Lu La Lu O O Lu O O La O La O Lu O O O", "tags": "010010110101110000001111100001100101110110010101000011100010001111111111211221122212122212112112111122211112121122222122212122222121121112112111111111111111111111111111111111", "positions_angstrom": [[6.141, 8.973, 7.571], [8.134, 7.285, 13.942], [9.391, 1.949, 9.33], [10.166, 5.298, 6.524], [0.748, 7.819, 10.204], [6.963, 2.756, 8.683], [8.358, 3.205, 9.478], [1.312, 8.141, 11.699], [1.742, 6.793, 5.752], [4.229, 8.598, 10.745], [8.683, 5.002, 7.131], [9.09, 0.355, 11.401], [9.007, 3.317, 12.568], [1.566, 10.058, 13.81], [5.403, 3.307, 6.725], [3.148, 7.397, 7.929], [1.824, 9.548, 8.254], [3.17, 6.574, 6.525], [3.683, 3.306, 8.703], [4.172, 9.455, 9.32], [4.793, 1.809, 13.03], [7.66, 9.925, 13.536], [7.596, 8.137, 11.621], [3.664, 3.24, 10.3], [7.042, 5.562, 10.769], [0.199, 6.823, 6.275], [8.494, 9.266, 6.847], [4.538, 7.1, 5.796], [6.724, 8.22, 5.275], [4.31, 1.781, 10.567], [6.378, 4.233, 14.897], [7.877, 6.436, 6.909], [0.592, 8.653, 8.841], [0.108, 3.016, 12.656], [10.077, 9.801, 9.324], [9.056, 0.415, 9.776], [7.161, 8.343, 13.119], [7.922, 0.634, 12.45], [7.638, 0.006, 9.085], [5.034, 7.607, 15.192], [6.652, 0.964, 11.536], [3.407, 5.007, 6.776], [8.854, 4.558, 8.704], [4.326, 8.713, 16.136], [5.357, 8.448, 6.214], [6.41, 7.106, 15.956], [4.016, 9.436, 6.556], [2.048, 4.778, 13.101], [8.147, 7.855, 6.065], [7.968, 3.675, 6.445], [6.979, 1.038, 6.738], [7.304, 10.127, 7.558], [5.056, 0.911, 11.684], [5.586, 5.716, 10.189], [5.652, 8.127, 13.73], [4.506, 4.257, 7.692], [0.11, 7.644, 7.677], [5.345, 5.358, 8.605], [0.419, 7.256, 12.706], [3.329, 9.028, 8.004], [9.567, 7.525, 5.297], [6.842, 2.643, 7.073], [8.304, 3.316, 11.098], [2.919, 7.945, 11.475], [5.063, 7.232, 10.49], [4.072, 1.362, 14.478], [2.205, 3.333, 10.965], [10.516, 2.703, 18.092], [4.576, 4.514, 10.934], [1.118, 4.137, 11.911], [1.233, 9.669, 12.267], [0.085, 5.068, 11.142], [10.726, 3.001, 25.411], [9.036, 9.605, 21.026], [9.74, 1.703, 20.752], [10.724, 9.692, 23.886], [5.475, 8.573, 23.598], [3.718, 4.395, 21.756], [5.39, 9.78, 20.726], [5.474, 5.851, 23.399], [5.475, 3.322, 23.589], [7.222, 3.002, 25.409], [2.837, 9.764, 18.79], [8.974, 8.577, 23.593], [3.696, 2.913, 20.175], [7.224, 4.44, 23.879], [10.727, 5.808, 25.351], [10.722, 0.558, 25.363], [4.972, 1.154, 20.188], [1.974, 8.572, 23.594], [10.685, 4.699, 21.546], [10.418, 9.862, 19.497], [1.974, 7.099, 24.983], [1.979, 1.805, 20.326], [5.509, 5.513, 21.276], [8.975, 3.327, 23.597], [8.959, 3.67, 15.792], [8.639, 4.743, 13.267], [7.359, 4.69, 21.86], [6.666, 7.319, 18.09], [5.482, 0.601, 23.402], [8.974, 5.854, 23.396], [3.721, 8.248, 25.413], [7.082, 9.605, 21.783], [0.406, 9.522, 17.098], [6.912, 6.24, 19.871], [7.879, 5.553, 15.211], [1.974, 1.853, 24.988], [8.88, 5.647, 20.789], [5.474, 7.101, 24.986], [1.524, 7.742, 20.404], [5.639, 3.734, 20.279], [10.727, 4.438, 23.88], [3.725, 5.805, 25.355], [1.979, 5.849, 23.397], [10.723, 8.249, 25.41], [3.724, 9.686, 23.885], [9.867, 4.683, 17.306], [7.224, 5.808, 25.354], [7.225, 8.25, 25.412], [8.976, 0.606, 23.402], [0.342, 3.116, 20.108], [1.976, 3.32, 23.593], [8.612, 0.614, 16.299], [3.726, 2.999, 25.41], [3.725, 4.438, 23.88], [8.974, 7.104, 24.981], [5.476, 1.854, 24.984], [3.727, 0.557, 25.354], [2.39, 9.161, 16.9], [1.97, 0.599, 23.405], [8.433, 8.22, 17.714], [3.615, 9.632, 21.626], [7.225, 9.692, 23.887], [2.234, 6.079, 21.221], [0.318, 9.737, 21.875], [7.798, 5.424, 17.323], [8.975, 1.854, 24.988], [4.052, 6.826, 20.965], [3.992, 3.156, 18.249], [7.229, 0.559, 25.362], [1.93, 7.195, 17.364], [10.161, 5.711, 19.033], [1.876, 9.875, 20.57], [1.683, 8.745, 14.798], [6.317, 4.169, 18.3], [8.595, 3.854, 19.716], [9.121, 7.673, 20.578], [2.825, 0.67, 16.464], [7.831, 0.317, 19.72], [9.807, 6.266, 15.901], [0.375, 0.438, 14.436], [1.214, 2.17, 15.824], [8.887, 6.328, 11.708], [9.323, 9.122, 15.517], [2.999, 0.315, 13.853], [7.511, 2.234, 21.126], [5.712, 8.919, 18.969], [10.47, 7.84, 18.636], [4.902, 0.731, 17.664], [7.365, 2.188, 15.547], [8.267, 2.003, 13.33], [3.372, 2.789, 14.864], [2.992, 5.307, 17.8], [2.239, 4.617, 19.715], [1.341, 4.527, 16.516], [1.384, 6.357, 14.763], [3.99, 6.375, 14.866], [4.454, 4.421, 13.569], [5.391, 1.03, 15.352], [9.314, 0.76, 18.298], [4.705, 9.831, 11.713], [5.029, 5.881, 17.968], [6.707, 2.257, 17.549]]}, "run_times": ["melt and quench of 2 cells with the learned potential PET-MAD, 64 runs (174 atoms): 2,757 to 5,370 s each on 4 vCPUs (AMD EPYC, Intel Xeon).", "r²SCAN relaxation, 128 runs (174 atoms): 119 to 1,285 s each on 16 vCPUs (AMD EPYC, Intel Xeon).", "HSE06 single point, 3 runs (174 atoms): 583 to 1,109 s each on 16 vCPUs (AMD EPYC, Intel Xeon)."]}